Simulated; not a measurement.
{"material": "K(110) on B-ended Ta₂B(001) (CuAl₂ structure)", "family": "metal films on borides", "design": {"metal": "K(110)", "substrate": "Ta2B(001):B"}, "interface": "K(110) on B-ended Ta₂B(001) (CuAl₂ structure)", "metal_structure": "bcc", "model": "A clean film on a clean face, at 0 K. It is strained to a common cell with at least six of its atoms to a layer, and never to a smaller one or a multiple of that, even where the two lattices match, so it usually meets the face at many different sites. The work of adhesion is the work to part them, or twice the metal's surface energy if that is less. The contact angle follows from it by the Young–Dupré equation.", "method": "r²SCAN+rVV10 with PAW at 450 eV, in the DFT code. The learned potential PET-MAD searched for the face's reconstruction and the film's placing, and DFT relaxed the lowest that it found, with the ceramic's lower half held and the film's outer layers rigid. There is no dipole correction. Each material's crystal and surface energy, and an insulator's band edges, were calculated once beforehand, and aren't among this design's timed runs.", "check_against_measurements": {"summary": "The work of adhesion was compared with published wetting, mostly read at second hand (Samsonov 1973, Passerone 2006 and 2007, and others). Nearly all is of liquid drops, whose works were divided by 0.78, the median ratio of the liquids' measured tensions to the calculated surface energies. On 18 pairs, changes were 1.21 J/m² off, against 1.36 for predicting none. All 18 were calculated to wet fully, though 13 were measured at over 90°, perhaps on oxidised faces. Each value is then twice the metal's surface energy, whatever the substrate. With one disputed pair, Cu on TiB₂, the method is no better than predicting no change. The height is unchecked. Those pairs are all on TiB₂, ZrB₂ and HfB₂, so the other borides are unchecked, as are films of Sb, Bi and compounds.", "properties": {"work of adhesion": {"bar": "missed, with an error in a change of 1.21 J/m² where at most 0.45 was allowed, and 55% of signs right where 80% were needed", "least_change_taken_as_resolved": "1.3 J/m²"}}}, "warnings": ["This face's ending names its highest atoms, or an ionic crystal's highest cation, which needn't make up its whole outer plane."], "work_of_adhesion_J_per_m2": 0.26, "work_to_part_J_per_m2": 1.31, "work_to_part_before_sides_relax_J_per_m2": 1.34, "work_to_part_by_PET_MAD_J_per_m2": 0.91, "given_back_as_sides_relax_J_per_m2": {"film": 0.01, "ceramic": 0.01}, "contact_angle_degrees": 0, "metal_surface_energy_J_per_m2": 0.13, "ceramic_surface_energy_mean_of_both_faces_J_per_m2": 3.34, "first_layer_above_highest_ceramic_atom_angstrom": 2.49, "first_layer_to_nearest_ceramic_atom": {"K–Ta": {"least_angstrom": 3.23, "mean_angstrom": 3.39, "film_atoms": 7, "film_atoms_near_the_least": 7, "near_means_within_angstrom": 0.35}, "K–B": {"least_angstrom": 3.23, "mean_angstrom": 3.37, "film_atoms": 7, "film_atoms_near_the_least": 6, "near_means_within_angstrom": 0.35}}, "in_the_top_angstrom_of_a_cell_of_the_bare_face": "2 B and 4 Ta", "area_angstrom2": 133.4, "film_principal_strains": [0.0231, -0.0627], "angle_as_laid_between_film_shortest_in_plane_bond_and_face_shortest_repeat_degrees": 21.8, "k_mesh": [3, 2, 1], "crystals": ["Ta₂B is indexed in I4/mcm, with a = 5.775 Å, c = 4.853 Å, as DFT relaxed it. It started from the Crystallography Open Database's entry 1511330, which PET-MAD relaxed first."], "structure_relaxed_by_PET_MAD": {"cell_angstrom": [[-11.55, 0.0, 0.0], [-5.775, -11.55, 0.0], [0.0, 0.0, 33.153]], "elements": ["Ta", "Ta", "Ta", "Ta", "Ta", "Ta", "Ta", "Ta", "Ta", "Ta", "Ta", "Ta", "Ta", "Ta", "Ta", "Ta", "B", "B", "B", "B", "B", "B", "B", "B", "Ta", "Ta", "Ta", "Ta", "Ta", "Ta", "Ta", "Ta", "Ta", "Ta", "Ta", "Ta", "Ta", "Ta", "Ta", "Ta", "B", "B", "B", "B", "B", "B", "B", "B", "Ta", "Ta", "Ta", "Ta", "Ta", "Ta", "Ta", "Ta", "Ta", "Ta", "Ta", "Ta", "Ta", "Ta", "Ta", "Ta", "B", "B", "B", "B", "B", "B", "B", "B", "Ta", "Ta", "Ta", "Ta", "Ta", "Ta", "Ta", "Ta", "Ta", "Ta", "Ta", "Ta", "Ta", "Ta", "Ta", "Ta", "B", "B", "B", "B", "B", "B", "B", "B", "K", "K", "K", "K", "K", "K", "K", "K", "K", "K", "K", "K", "K", "K", "K", "K", "K", "K", "K", "K", "K", "K", "K", "K", "K", "K", "K", "K"], "positions_angstrom": [[-6.721, -3.841, 5.5], [-12.497, -3.841, 5.5], [-6.721, -9.616, 5.5], [-12.497, -9.616, 5.5], [-10.603, -1.934, 5.5], [-4.828, -1.934, 5.5], [-10.603, -7.709, 5.5], [-4.828, -7.709, 5.5], [-9.616, -4.828, 5.5], [-3.841, -4.828, 5.5], [-9.616, -10.603, 5.5], [-15.392, -10.603, 5.5], [-7.709, -0.945, 5.501], [-1.934, -0.945, 5.501], [-7.709, -6.72, 5.501], [-13.484, -6.72, 5.501], [-8.662, -2.887, 6.632], [-2.887, -2.887, 6.632], [-8.662, -8.662, 6.632], [-14.438, -8.662, 6.632], [-11.55, -5.774, 6.638], [-5.775, -5.774, 6.638], [-11.55, -11.55, 6.638], [-5.775, -11.55, 6.638], [-9.63, -0.967, 7.89], [-3.855, -0.967, 7.89], [-9.63, -6.742, 7.89], [-3.855, -6.742, 7.89], [-6.743, -1.919, 7.889], [-0.968, -1.919, 7.889], [-6.743, -7.695, 7.889], [-12.518, -7.695, 7.889], [-7.695, -4.807, 7.889], [-13.47, -4.807, 7.889], [-7.695, -10.582, 7.889], [-13.47, -10.582, 7.889], [-10.583, -3.855, 7.89], [-4.807, -3.855, 7.89], [-10.583, -9.63, 7.89], [-16.358, -9.63, 7.89], [-11.55, -5.775, 9.082], [-5.775, -5.775, 9.082], [-5.775, 0.0, 9.082], [0.0, 0.0, 9.082], [-8.663, -2.888, 9.082], [-2.888, -2.888, 9.082], [-8.663, -8.663, 9.082], [-14.438, -8.663, 9.082], [-6.748, -3.859, 10.34], [-12.525, -3.863, 10.348], [-6.75, -9.637, 10.349], [-12.525, -9.636, 10.342], [-10.578, -1.915, 10.339], [-4.801, -1.911, 10.345], [-10.578, -7.689, 10.338], [-4.802, -7.689, 10.346], [-9.638, -4.8, 10.347], [-3.857, -4.806, 10.335], [-9.635, -10.579, 10.341], [-15.41, -10.579, 10.341], [-7.689, -0.974, 10.347], [-1.919, -0.968, 10.336], [-7.692, -6.747, 10.342], [-13.467, -6.746, 10.341], [-8.664, -2.888, 11.641], [-2.887, -2.889, 11.623], [-8.66, -8.666, 11.638], [-14.441, -8.662, 11.635], [-11.55, -5.772, 11.637], [-5.776, -5.779, 11.632], [-11.55, -11.554, 11.637], [-5.776, -11.549, 11.634], [-9.663, -0.999, 12.808], [-3.878, -0.995, 12.834], [-9.662, -6.778, 12.808], [-3.883, -6.766, 12.829], [-6.764, -1.898, 12.823], [-0.985, -1.908, 12.764], [-6.776, -7.662, 12.806], [-12.536, -7.68, 12.787], [-7.664, -4.777, 12.805], [-13.448, -4.783, 12.836], [-7.671, -10.561, 12.829], [-13.442, -10.55, 12.816], [-10.561, -3.882, 12.827], [-4.79, -3.871, 12.764], [-10.567, -9.648, 12.791], [-16.329, -9.663, 12.799], [-11.545, -5.789, 13.531], [-5.776, -5.768, 13.528], [-11.553, -11.544, 13.53], [-5.773, -11.558, 13.53], [-8.664, -2.891, 13.536], [-2.888, -2.89, 13.513], [-8.665, -8.662, 13.537], [-14.441, -8.665, 13.528], [-29.881, -13.311, 15.935], [-22.06, -15.578, 15.944], [-26.394, -16.91, 15.964], [-23.091, -20.312, 15.981], [-30.432, -18.769, 15.993], [-27.306, -21.744, 16.0], [-25.494, -12.149, 15.989], [-16.712, -11.432, 20.057], [-20.882, -13.026, 20.029], [-24.94, -14.772, 20.008], [-21.647, -18.071, 20.055], [-29.122, -16.285, 19.953], [-25.814, -19.646, 20.038], [-29.92, -21.33, 20.092], [-28.568, -13.949, 23.904], [-21.142, -15.599, 23.904], [-25.267, -17.249, 23.904], [-21.967, -20.549, 23.904], [-29.393, -18.899, 23.904], [-26.092, -22.199, 23.904], [-24.442, -12.299, 23.904], [-16.605, -11.474, 27.653], [-20.73, -13.124, 27.653], [-24.855, -14.774, 27.653], [-21.555, -18.074, 27.653], [-28.98, -16.424, 27.653], [-25.68, -19.724, 27.653], [-29.805, -21.374, 27.653]]}, "structure_relaxed_by_DFT": {"cell_angstrom": [[-11.55, 0.0, 0.0], [-5.775, -11.55, 0.0], [0.0, 0.0, 33.153]], "elements": ["Ta", "Ta", "Ta", "Ta", "Ta", "Ta", "Ta", "Ta", "Ta", "Ta", "Ta", "Ta", "Ta", "Ta", "Ta", "Ta", "B", "B", "B", "B", "B", "B", "B", "B", "Ta", "Ta", "Ta", "Ta", "Ta", "Ta", "Ta", "Ta", "Ta", "Ta", "Ta", "Ta", "Ta", "Ta", "Ta", "Ta", "B", "B", "B", "B", "B", "B", "B", "B", "Ta", "Ta", "Ta", "Ta", "Ta", "Ta", "Ta", "Ta", "Ta", "Ta", "Ta", "Ta", "Ta", "Ta", "Ta", "Ta", "B", "B", "B", "B", "B", "B", "B", "B", "Ta", "Ta", "Ta", "Ta", "Ta", "Ta", "Ta", "Ta", "Ta", "Ta", "Ta", "Ta", "Ta", "Ta", "Ta", "Ta", "B", "B", "B", "B", "B", "B", "B", "B", "K", "K", "K", "K", "K", "K", "K", "K", "K", "K", "K", "K", "K", "K", "K", "K", "K", "K", "K", "K", "K", "K", "K", "K", "K", "K", "K", "K"], "positions_angstrom": [[-6.721, -3.841, 5.5], [-12.497, -3.841, 5.5], [-6.721, -9.616, 5.5], [-12.497, -9.616, 5.5], [-10.603, -1.934, 5.5], [-4.828, -1.934, 5.5], [-10.603, -7.709, 5.5], [-4.828, -7.709, 5.5], [-9.616, -4.828, 5.5], [-3.841, -4.828, 5.5], [-9.616, -10.603, 5.5], [-15.392, -10.603, 5.5], [-7.709, -0.945, 5.501], [-1.934, -0.945, 5.501], [-7.709, -6.72, 5.501], [-13.484, -6.72, 5.501], [-8.662, -2.887, 6.632], [-2.887, -2.887, 6.632], [-8.662, -8.662, 6.632], [-14.438, -8.662, 6.632], [-11.55, -5.774, 6.638], [-5.775, -5.774, 6.638], [-11.55, -11.55, 6.638], [-5.775, -11.55, 6.638], [-9.63, -0.967, 7.89], [-3.855, -0.967, 7.89], [-9.63, -6.742, 7.89], [-3.855, -6.742, 7.89], [-6.743, -1.919, 7.889], [-0.968, -1.919, 7.889], [-6.743, -7.695, 7.889], [-12.518, -7.695, 7.889], [-7.695, -4.807, 7.889], [-13.47, -4.807, 7.889], [-7.695, -10.582, 7.889], [-13.47, -10.582, 7.889], [-10.583, -3.855, 7.89], [-4.807, -3.855, 7.89], [-10.583, -9.63, 7.89], [-16.358, -9.63, 7.89], [-11.55, -5.775, 9.082], [-5.775, -5.775, 9.082], [-5.775, 0.0, 9.082], [0.0, 0.0, 9.082], [-8.663, -2.888, 9.082], [-2.888, -2.888, 9.082], [-8.663, -8.663, 9.082], [-14.438, -8.663, 9.082], [-6.738, -3.85, 10.309], [-12.514, -3.853, 10.312], [-6.739, -9.626, 10.311], [-12.514, -9.628, 10.309], [-10.587, -1.924, 10.31], [-4.81, -1.921, 10.313], [-10.586, -7.698, 10.309], [-4.811, -7.698, 10.312], [-9.628, -4.81, 10.313], [-3.85, -4.815, 10.308], [-9.628, -10.588, 10.312], [-15.4, -10.588, 10.308], [-7.696, -0.965, 10.314], [-1.925, -0.959, 10.307], [-7.699, -6.737, 10.309], [-13.472, -6.736, 10.311], [-8.662, -2.887, 11.55], [-2.887, -2.888, 11.534], [-8.658, -8.665, 11.537], [-14.44, -8.659, 11.536], [-11.547, -5.77, 11.547], [-5.776, -5.778, 11.536], [-11.552, -11.553, 11.548], [-5.773, -11.546, 11.536], [-9.633, -0.973, 12.728], [-3.857, -0.968, 12.748], [-9.63, -6.748, 12.722], [-3.858, -6.744, 12.744], [-6.743, -1.917, 12.74], [-0.968, -1.919, 12.689], [-6.749, -7.687, 12.725], [-12.517, -7.697, 12.708], [-7.689, -4.8, 12.725], [-13.465, -4.805, 12.749], [-7.69, -10.58, 12.744], [-13.469, -10.576, 12.729], [-10.577, -3.858, 12.744], [-4.805, -3.854, 12.692], [-10.582, -9.627, 12.713], [-16.35, -9.636, 12.716], [-11.545, -5.781, 13.425], [-5.775, -5.77, 13.422], [-11.552, -11.545, 13.425], [-5.774, -11.552, 13.419], [-8.66, -2.886, 13.441], [-2.885, -2.887, 13.406], [-8.661, -8.662, 13.425], [-14.439, -8.66, 13.42], [-29.761, -13.449, 15.923], [-22.087, -15.529, 15.932], [-26.47, -16.854, 15.905], [-23.026, -20.322, 15.916], [-30.436, -18.704, 15.948], [-27.228, -21.839, 15.943], [-25.375, -12.201, 15.923], [-16.739, -11.411, 20.019], [-20.902, -13.033, 20.038], [-24.993, -14.733, 20.052], [-21.702, -18.031, 20.058], [-29.161, -16.324, 20.007], [-25.839, -19.642, 20.004], [-29.964, -21.305, 20.05], [-28.566, -13.937, 23.914], [-21.141, -15.587, 23.914], [-25.266, -17.237, 23.914], [-21.966, -20.537, 23.914], [-29.392, -18.887, 23.914], [-26.091, -22.187, 23.914], [-24.441, -12.287, 23.914], [-16.604, -11.462, 27.663], [-20.729, -13.112, 27.663], [-24.854, -14.762, 27.663], [-21.554, -18.062, 27.663], [-28.979, -16.412, 27.663], [-25.679, -19.712, 27.663], [-29.804, -21.362, 27.663]]}, "work_of_adhesion_is_capped": "The calculated work to part is larger than the metal's own work of cohesion, so the work of adhesion is the latter. The work to part is the interface's, and a margin of under about 0.1 J/m² doesn't settle which would break first.", "run_times": ["search of a film's placings with PET-MAD (124 atoms): 122 s on 16 vCPUs (AMD EPYC).", "r²SCAN+rVV10 relaxation of a slab, 5 runs (28 to 124 atoms): 37 to 325 s each on 16 vCPUs (AMD EPYC, Intel Xeon)."]}